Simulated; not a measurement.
{"formula": "Ba2Pt3NbO12", "space_group": "C2", "property": "relaxed structure and formation energy", "method": {"name": "r²SCAN", "program": "our DFT code", "known_error": "On oxides and halides in our tests, it missed measured formation enthalpies by 0.07 eV per atom and volumes by 1% on average. Its competing phases and elements may have used any of our builds. Put on one zero, their energies agreed within 0.13 meV per atom in nine of ten, but about one magnetic run in fifty ended in another state."}, "notes": ["A learned potential took the relaxation's first steps, and DFT finished it. No distortion of lower symmetry was looked for, except any that an order of spins or orbitals brings, so the crystal may be unstable against one.", "The values with spin–orbit coupling rest on a further run, with no atom moved and the spins started along c. All the others leave it out. In our tests on six compounds, our DFT code and VASP differed by 0.01 eV per atom on average in the coupling's effect on the formation energy.", "The hull is built from a list of measured and predicted phases of these elements, in the same method. Most of those were relaxed by a learned potential and then loosely by DFT, which in a few left the potential's cell as it was.", "In our tests the cohesive energies of 22 transition metals missed by 0.4 eV per atom on average, and a compound carries its elements' errors in proportion.", "A label such as Pt1 counts that element's sites, in the structure's order.", "The formation energy is relative to bcc Ba, fcc Pt, bcc Nb and O₂ molecules.", "Our list of phases has no other structure of this formula, so none was compared.", "Without a U, r²SCAN can turn an insulating oxide or halide with moments into a metal.", "The magnetic orders were compared without spin–orbit coupling, which is strong on Pt, and can change which is lowest.", "r²SCAN can give a metal moments that are too large, or that the real one lacks, and can choose the wrong order."], "caution": "Some of these results are doubtful; see the notes after them.", "values": {"formation_energy_eV_per_atom": -1.586, "energy_above_hull_meV_per_atom": 103, "cohesive_energy_eV_per_atom": 5.01, "band_gap_eV": 0.0, "states_at_fermi_level_per_eV_per_atom": 0.19, "unenhanced_sommerfeld_coefficient_mJ_per_K2_per_mol_of_atoms": 0.45, "density_g_per_cm3": 7.27, "volume_Å3_per_atom": 14.52, "magnetic_order": "ferromagnetic", "kind_of_order_is_decided_in_this_method": false, "net_moment_μB_per_formula_unit": 3.0, "formation_energy_with_spin_orbit_eV_per_atom": -1.606, "band_gap_with_spin_orbit_eV": 0.0, "states_at_fermi_level_with_spin_orbit_per_eV_per_atom": 0.25, "dimensions_of_bonding": 3, "is_polar": true, "nearest_neighbours_Å": {"Nb–O": 1.89, "Pt–O": 1.92, "Ba–O": 2.66}, "neighbours": {"Ba": "12 O at 2.66 to 3.69 Å [3 more O at 3.82 to 3.90 Å]", "Pt1 and Pt2": "6 O at 1.92 to 2.00 Å [PtO₆ octahedron, angles 78 to 101°]", "Nb": "6 O (2 at 1.89, 2 at 2.01 and 2 at 2.05 Å) [NbO₆ octahedron, angles 76 to 97°]", "O1": "1 Pt at 2.00 Å, 1 Nb at 2.01 Å (Pt–O–Nb 131°) and 2 Ba at 2.89 and 3.21 Å", "O2": "2 Pt at 1.95 and 1.96 Å (131° apart) and 2 Ba at 2.66 and 3.08 Å", "O3": "1 Pt at 1.97 Å, 1 Nb at 2.05 Å (Pt–O–Nb 131°) and 2 Ba at 2.66 and 3.04 Å", "O4": "2 Pt at 1.92 and 1.94 Å (130° apart) and 1 Ba at 3.39 Å", "O5": "1 Nb at 1.89 Å, 1 Pt at 1.97 Å (Nb–O–Pt 141°) and 2 Ba at 3.48 and 3.63 Å", "O6": "2 Pt at 1.95 and 1.96 Å (131° apart) and 1 Ba at 2.88 Å"}, "shortest_distances_of_other_pairs_Å": {"Pt–Pt": 3.49, "Pt–Nb": 3.64, "Ba–Pt": 3.68, "Ba–Nb": 3.72}, "lowest_mixture_of_other_formulas": [{"formula": "Ba2Pt7O18", "space_group": "P-1", "share_of_atoms": 0.643, "formation_energy_eV_per_atom": -1.025, "structure_is_by_analogy": true}, {"formula": "Ba5Nb4O15", "space_group": "P-3m1", "share_of_atoms": 0.286, "formation_energy_eV_per_atom": -3.21, "structure_is_from": "the Materials Project"}, {"formula": "O2", "space_group": "C2/m", "share_of_atoms": 0.036, "formation_energy_eV_per_atom": -0.028, "structure_is_from": "the Materials Project"}, {"formula": "BaNb2O6", "space_group": "P2_1/c", "share_of_atoms": 0.036, "formation_energy_eV_per_atom": -3.121, "structure_is_from": "the Materials Project"}], "energy_above_that_mixture_meV_per_atom": 103}, "structure": {"cell": {"a": 12.188, "b": 7.095, "c": 7.31, "beta": 124.23}, "sites": [["Ba", "4c", 0.1093, 0, 0.356], ["Pt", "2a", 0, 0.58, 0], ["Pt", "4c", 0.2478, 0.8353, 0.9889], ["Nb", "2b", 0, 0.5684, 0.5], ["O", "4c", 0.0804, 0.5953, 0.3255], ["O", "4c", 0.1164, 0.7954, 0.0582], ["O", "4c", 0.1183, 0.7959, 0.6698], ["O", "4c", 0.1203, 0.371, 0.0741], ["O", "4c", 0.1299, 0.3921, 0.6937], ["O", "4c", 0.1699, 0.086, 0.9223]], "relaxed_in": "r²SCAN", "before_relaxation": {"source": "a calculated one from the Alexandria database", "space_group": "R-3m", "cell": {"a": 7.118, "c": 18.212}, "sites": [["Ba", "6c", 0, 0, 0.3775], ["Pt", "9d", 0.5, 0, 0.5], ["Nb", "3a", 0, 0, 0], ["O", "18h", 0.137, 0.863, 0.9413], ["O", "18h", 0.1415, 0.8585, 0.1929]]}}, "notes_on_the_results": {"notes": ["The states at the Fermi level are averaged over about 0.1 eV. Its bands overlap so little that this average may be what gives it most of them, so they and the Sommerfeld coefficient are only rough.", "The crystal's relaxation began in space group R-3m with 18 atoms in the primitive cell, and didn't keep that symmetry.", "Through its 12 O, Ba shares faces with 3 Ba, 3 Pt and 1 Nb, edges with 1 Ba, 3 Pt and 1 Nb, and corners with 3 Pt and 1 Nb. Through its 6 O, each Pt shares faces with 2 Ba, edges with 2 Ba, and corners with 2 Ba, 4 Pt (Pt–O–Pt 130 to 131°) and 2 Nb. Through its 6 O, Nb shares faces with 2 Ba, edges with 2 Ba, and corners with 2 Ba and 6 Pt.", "The magnetic order is undecided, since the lowest states are too close to rank with confidence.", "It has no gap, as the valence and conduction bands overlap, by at least 0.18 eV.", "With spin–orbit coupling it has no gap, as the valence and conduction bands, of both spins together, overlap by at least 0.10 eV. Without it there is none, as they overlap by at least 0.18 eV. The two overlaps come from different k-points, so a change in them needn't all be the coupling's."]}, "run_times": {"relaxation_and_ground_state": ["The learned potential PET-MAD, first guess at the structure, which DFT may not use (18 atoms): 12 s on 4 vCPUs (Intel Xeon).", "Our DFT code, r²SCAN single point, 4 runs (18 atoms): from 15 s (50 k-points, spin-polarised) to 28 s (4×4×4 k-mesh, spin-polarised, light settings) on 4 vCPUs, summing to 88 s.", "Our DFT code, r²SCAN single point, 11 runs (spin-polarised): from 8 s (18 atoms, 4×4×4 k-mesh, light settings) to 2.4 min (36 atoms, 256 k-points) on 16 vCPUs (AMD EPYC), summing to 5.8 min.", "Our DFT code, r²SCAN relaxation, 5 runs (spin-polarised): from 20 s (18 atoms, 196 k-points, 7 steps) to 6.1 min (36 atoms, 81 k-points, 11 steps) on 16 vCPUs, summing to 13 min.", "Our DFT code, r²SCAN single point with band energies, 3 runs (18 atoms, 7×7×7 k-mesh, spin-polarised): from 49 s (bands at 17 k-points) to 1.7 min (bands at 264 k-points) on 16 vCPUs, summing to 3.5 min.", "Our DFT code, r²SCAN single point with density of states (18 atoms, 4×4×4 k-mesh, 8×8×8 k-mesh for the density of states, spin-polarised): 40 s on 16 vCPUs (AMD EPYC).", "Our DFT code, r²SCAN+SOC single point with density of states (18 atoms, 4×4×4 k-mesh, 8×8×8 k-mesh for the density of states): 2.9 min on 16 vCPUs (Intel Xeon).", "Our DFT code, r²SCAN+SOC single point with band energies (18 atoms, 4×4×4 k-mesh, bands at 12 k-points): 38 s on 16 vCPUs (AMD EPYC).", "Together these used 7.3 vCPU-hours."]}}